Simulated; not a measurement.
{"formula": "Cs3AsS4", "space_group": "Pnma", "property": "point defect", "of": {"defect": "interstitial Cs"}, "method": {"name": "r²SCAN+rVV10 supercell at one k-point, searched from several starting structures in PBEsol, corrected for its size, and set against HSE06's band edges", "program": "VASP 6.6.1, with our DFT code for the band edges and the permittivity, and pydefect 0.10.1 for the correction"}, "notes": ["Charges from +1 to −1 were calculated, in a supercell of 64 atoms whose images lie 13.7 Å apart. There, at one mean-value k-point, away from Γ, VASP relaxed seven defect structures with PBEsol, and then, with r²SCAN+rVV10, the best at each charge that the defect held. A relaxation stops, often at its first step in the second functional, once it is predicted to gain under 4 meV more in the first or 8 meV in the second, and that gain is counted. One that runs out of steps may have up to 50 meV left. The size correction (after Kumagai and Oba) uses a static permittivity of 6.5 to 8.5 by axis.", "Only its likeliest places were calculated, so a lower one may have been missed. Only the nearest neighbours are listed, so longer bonds may be left out. HSE06 often makes so wide a gap too narrow, by a few tenths of an eV or, in the widest, by over 2 eV, so levels may lie further from one edge or both than is given, and one just inside the true gap may be missed. The edges' error also passes into the formation energies of charged states, and of those with a shallow or localised carrier.", "The remaining notes are on the crystal's structure and ground state.", "The gap in r²SCAN+rVV10 is typically 20 to 30% too narrow, by our tests."], "caution": "Some of these results are doubtful; see the notes after them.", "structure": {"cell": {"a": 9.691, "b": 11.579, "c": 9.68}, "sites": [["Cs", "4c", 0.1577, 0.25, 0.0938], ["Cs", "8d", 0.0373, 0.5391, 0.2956], ["As", "4c", 0.2255, 0.25, 0.522], ["S", "4c", 0.018, 0.25, 0.4343], ["S", "4c", 0.2129, 0.25, 0.746], ["S", "8d", 0.1682, 0.5948, 0.9551]], "relaxed_in": "r²SCAN+rVV10", "starting_structure": "a calculated one from the Alexandria database"}, "values": {"host_band_gap_eV": 3.47, "stable_charges": [1], "further_charges_may_be_stable": true, "transition_levels": [], "formation_energy_with_fermi_level_at_valence_band_top_eV": {"+1": -1.0}, "formation_energy_with_fermi_level_in_mid_gap_eV": 0.73, "growth_for_these_energies": {"favours_the_defect": "most", "chemical_potentials_from_elements_at_0_K_eV": {"Cs": -1.53}, "in_equilibrium_with": ["solid Cs₃AsS₃ (structure by analogy)", "solid Cs₂S₂ (structure by analogy)"]}, "opposite_growth": {"chemical_potentials_from_elements_at_0_K_eV": {"Cs": -2.75}, "in_equilibrium_with": ["solid Cs₂AsS₅ (structure by analogy)", "solid CsAsS₃ (structure by analogy)"], "adds_to_formation_energy_eV": 1.22}}, "ground_state": {"method": "r²SCAN+rVV10", "program": "our DFT code", "energy_above_hull_meV_per_atom": 0, "magnetic_order": "none"}, "notes_on_the_results": {"notes": ["Aligned by the mean electrostatic potential, HSE06's valence-band top lies 0.44 eV below r²SCAN+rVV10's, and its conduction-band bottom 0.33 eV above r²SCAN+rVV10's, whose gap is 2.70 eV with the supercell's settings. Unless it is said below, a deep level stays put while those edges move, so its depth changes by that edge's shift.", "At a charge of +1, it has 6 S at 3.26 to 3.92 Å, 4 Cs at 3.43 to 3.87 Å and 1 As at 3.89 Å, and one Cs atom has moved 1.2 Å away from it. At a charge of −1, it has 5 S at 3.15 to 3.77 Å and 4 Cs at 3.49 to 3.73 Å, and 2 S atoms have moved 1.1 to 1.3 Å away from it.", "From its element at 0 K, whatever else that would form, it costs 1.53 eV less.", "At a charge of −1 the defect has more electrons than its kind usually holds. The extra electrons may be trapped on the host's atoms beside it, and no run shows whether they would be lower if trapped far away.", "These further numbers aren't settled. A state at a charge of 0 isn't counted, since a carrier might trap itself more deeply. If it is counted, then by r²SCAN+rVV10's own states, at +1, 0 and −1, the metastable (+1/0) lies 0.14 eV below the conduction-band bottom. At a charge of 0 the search for a trapped electron found one that is bound by 1.05 eV, but only 25% of it lies on its leading atom. The distortion that traps the electron costs 0.88 eV, so that its light would peak at 1.54 eV.", "A charge more negative than 0 would be unusual for this defect, and isn't counted. Whether a charge more negative than +1 is stable isn't known, since that turns on an energy that this method can't give.", "These numbers aren't settled, and are only for information. With the Fermi level at the valence-band top, the formation energy came out at 4.54 eV at a charge of −1. Counted from the valence-band top, the runs put the level (+1/−1) at 2.77 eV.", "With the Fermi level less than 1.00 eV above the valence-band top its energy is below zero, so it would form until it had pushed the Fermi level back."], "on_the_method": {"known_error": "This sort of defect wasn't checked systematically, but donors' levels deeper than 0.1 eV were 0.4 eV from measured ones on average, and anion vacancies' 0.6 eV; formation energies were 0.5 eV off for Schottky and Frenkel pairs, nearly all in halides, and a like calculation of neutral oxygen vacancies was 0.8 eV off."}}, "run_times": {"this_property": ["Our DFT code, r²SCAN single point (32 atoms, 8 k-points): 21 s on 4 vCPUs (Intel Xeon).", "Our DFT code, r²SCAN single point (32 atoms, 36 k-points): 8 s on 16 vCPUs (AMD EPYC).", "Our DFT code, r²SCAN single point with band energies, 3 runs (32 atoms): from 9 s (3×3×3 k-mesh, bands at 4 k-points) to 41 s (8 k-points, bands at 46 k-points) on 16 vCPUs, summing to 64 s.", "Our DFT code, HSE06 single point (32 atoms, 4 k-points): 92 s on 32 vCPUs (Intel Xeon).", "Our DFT code, r²SCAN DFPT Γ-point phonons, permittivity and Born charges with their ground state (32 atoms, 3×3×3 k-mesh, further k-points of its own for the field's response): 3.9 min on 16 vCPUs (Intel Xeon).", "pydefect, finite-size charge corrections, 12 runs: 2 to 5 s each on 4 vCPUs (AMD EPYC), summing to 34 s.", "Its runs, timed or not, include those on the perfect crystal, and any on an element, but not those behind its hull of competing phases."]}}